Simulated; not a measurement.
{"formula": "VMoFe2", "space_group": "P4/mmm", "property": "magnetocrystalline anisotropy and orbital moments", "method": {"name": "r²SCAN with spin–orbit coupling, in the projected form, by second variation, summed by tetrahedra", "program": "dft", "known_error": "On 20 ferromagnetic metals in our tests, given their measured structures and orders, it had the measured easy direction for 16 and the anisotropy constant within a factor of two for 10, but another order can reverse its sign. r²SCAN has no unique form for spins that can tilt. On 60 random magnets with small cells, in the DFT code but with smearing, older PAW data and coarser k-meshes, the spin–orbit part in its multicollinear form, which we trust less, differed from the projected form's by a median of 21%, and had the other sign for 6. In the projected form, second variation came within 10% of self-consistent runs for 56 of the 58 of those that had both."}, "notes": ["In the calculated order, spins are opposed in all of the Fe–V pairs at 2.53 Å and in none of the Fe–Fe pairs at 2.83 Å. The real crystal's pattern can be another.", "The anisotropy field is 2K/M, the magnetic hardness is √(K/μ₀M²), and the bound on the energy product is for a coercivity as large as that field.", "The anisotropy is for 0 K, and includes the dipolar energy. We haven't tested the orbital moments against measurements.", "The remaining notes are on the crystal's structure and ground state.", "r²SCAN puts the magnetic metals Cr, Fe and Co too low in energy beside many of their compounds, so one that has been made can seem unstable, most of all where that element is among its competing phases.", "r²SCAN can give a metal moments that are too large, or that the real one lacks, and can choose the wrong order."], "structure": {"cell": {"a": 2.97, "c": 5.996}, "sites": [["V", "1a", 0, 0, 0], ["Mo", "1b", 0, 0, 0.5], ["Fe", "2h", 0.5, 0.5, 0.236]], "relaxed_in": "r²SCAN", "starting_structure": "a calculated one from the Alexandria database"}, "values": {"anisotropy_constant_MJ_per_m3": 0.31, "anisotropy_energy_meV_per_magnetic_atom": 0.034, "easy_axis": "c", "direction_is_clear_of_the_k_point_error": true, "anisotropy_field_T": 1.1, "magnetic_hardness_parameter": 0.85, "bound_on_the_energy_product_kJ_per_m3": 106, "spin_magnetisation_T": 0.73, "orbital_moments_μB": {"spins along c": {"V": -0.021, "Mo": 0.012, "Fe": 0.053}, "spins along a": {"V": -0.029, "Mo": 0.01, "Fe": 0.054}}}, "ground_state": {"method": "r²SCAN", "program": "dft", "energy_above_hull_meV_per_atom": 186, "magnetic_order": "ferrimagnetic"}, "notes_on_the_results": {"notes": ["Spin–orbit coupling is added to the collinear state by second variation. In r²SCAN the spin moments within atomic spheres are V −1.29, Mo −0.09, Fe 2.59 μB. The magnetic atoms are taken to be those of V and Fe.", "The easy axis is c. Spins at right angles to it, along a, cost 0.0336 meV per magnetic atom more, so K = 0.305 MJ/m³, to within about 0.034 from the k-points and how they are summed.", "In meV per magnetic atom, the energy along a less that along c is made of +0.0368 from spin–orbit coupling in second variation with smearing, −0.0012 from removing the smearing and −0.0020 from the dipolar fields between the atoms (without a sample's shape). Half the change in each element's spin–orbit energy is V +0.0069, Mo +0.0367, Fe −0.0077. That splits what two elements cause together equally between them, and would add up to the first part if second order were exact.", "Orbital moments are means over a site's atoms, projected on orthogonalised (Löwdin) atomic orbitals, in second variation, and positive where parallel to the atom's spin.", "The dipolar part is summed over the spin density of the run without spin–orbit coupling. It leaves out each atom's field on itself, taking an atom to be all the points that lie nearest to it. With touching spheres as the atoms, it would be −0.0019 meV per magnetic atom, in place of −0.0020.", "In its projected form, r²SCAN sees the spin density only along the direction that is being tested, so a tilt of the spins away from that direction has no exchange field.", "The finest k-mesh has 9,464 points. The directions' energies are summed on it by tetrahedra, which have no smearing but converge more slowly with the k-mesh. The density, the spin and orbital moments and the elements' shares have a Gaussian smearing of 0.1 eV. The PAW data and the cutoff, of 561 eV, are the defaults of the DFT code."]}, "run_times": {"this_property": ["r²SCAN single point (4 atoms, 1,183 k-points, spin-polarised): 25 s on 4 vCPUs (Intel Xeon).", "NumPy and SciPy, dipolar sum over the spin density: 3 s on 4 vCPUs (Intel Xeon).", "r²SCAN single point with force-theorem magnetic anisotropy, continued from the converged state (4 atoms, 1,183 k-points, 9,464-point k-mesh for the non-self-consistent bands, spin-polarised): 4.0 min on 4 vCPUs (Intel Xeon).", "Together these used 18 vCPU-minutes."]}}